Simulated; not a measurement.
{"formula": "TiTa2O6", "space_group": "C2/m", "property": "altermagnetism and spin splitting", "method": {"name": "r²SCAN+U (U = 1.4 eV on Ti)", "program": "dft", "known_error": "Its classing of a given order agreed with a second analysis for all 137 antiferromagnets in our tests, so it is as sure as the calculated order and structure."}, "notes": ["The values leave out spin–orbit coupling.", "The remaining notes are on the crystal's structure and ground state.", "r²SCAN+U can choose the wrong magnetic order, or give one to a crystal that really has none.", "A U can give moments to a compound with one d electron that really has none, as it does the metal SrVO₃, and VO₂, whose ions really pair."], "structure": {"cell": {"a": 9.036, "b": 6.807, "c": 7.383, "beta": 114.06}, "sites": [["Ti", "4i", 0.3387, 0, 0.3366], ["Ta", "2a", 0, 0, 0], ["Ta", "2c", 0, 0, 0.5], ["Ta", "4i", 0.323, 0, 0.8147], ["O", "4g", 0, 0.2999, 0], ["O", "4i", 0.0903, 0, 0.2946], ["O", "4i", 0.2253, 0, 0.0228], ["O", "4i", 0.4305, 0, 0.64], ["O", "8j", 0.1702, 0.2099, 0.6703]], "relaxed_in": "r²SCAN+U (U = 1.4 eV on Ti)", "starting_structure": "a calculated one from the Materials Project"}, "values": {"is_altermagnet": false, "largest_spin_moment_within_a_sphere_μB": 0.66}, "ground_state": {"method": "r²SCAN+U", "program": "dft", "energy_above_hull_meV_per_atom": 35, "magnetic_order": "antiferromagnetic"}, "notes_on_the_results": {"notes": ["In the calculated order, spins are opposed in all of the Ti–Ti pairs at 2.93 Å. The real crystal's pattern can be another.", "It isn't an altermagnet, since an inversion takes one spin's atoms to the other's, which makes the two spins' bands the same at every k-point. None of the orders that were searched is one."]}}